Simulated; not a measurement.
{"property": "binding of a point defect to a dislocation", "host": "AlN", "host_structure": "wurtzite", "dislocation": "threading screw (c-type) dislocation", "burgers_vector": "[0001], 4.98 Å long", "line": "[0001]", "form": "a bonding from a further search", "defect": "interstitial O", "series": ["Interstitials at the threading screw (c-type) dislocation in AlN, by defect", "Interstitial O at the dislocations of AlN, by dislocation"], "definition": "The defect's energy in the perfect crystal less that at its best place found at the core, each over the same cell without it, so that a positive value means attraction. The defect is defined by the atoms added and removed, and may take any shape. The main value has the Fermi level at the middle of each method's own gap, and on each side the charge that HSE06 makes stable there, among those found. The cores' own bands keep their filling.", "cell": "A periodic cell of 672 atoms, 10.0 Å long along the line, has two straight dislocations of opposite sign. Each lies 19 Å from the nearest other, and the cell was strained to cancel its mean stress, except along the line. One dislocation takes the defect.", "method": "Plane-wave PAW DFT in our DFT code, at 0 K, with no vibrations or spin–orbit coupling. Every run has a cutoff of 330 eV (the middle of its fade, and below the program's default for many elements) and Gaussian smearing of 0.01 eV. r²SCAN relaxed the structures, at its own lattice. The values in HSE06 and a dielectric-dependent r²SCAN hybrid (23.6% exact exchange, which is 1/ε∞ in r²SCAN) are single points on those. Each supercell's energy follows our DFT code's search for lower electronic states, magnetic ones included. The reference is a perfect supercell of 672 atoms with the same length along the line. Forces are under 0.02 eV/Å, at the k-point (¼, ¼, ¼). Charged cells have Kumagai and Oba's correction, with r²SCAN's static permittivity (a mean of 8.2), and the two cells are aligned by the potential at the atoms farthest from the cores. A charge counts only where our own test finds its carriers bound to the defect, and not spread through the cell or along a core. A carrier that only a hybrid's own relaxation would trap is missed.", "search": "At the core the learned potential PET-MAD made 96 relaxations, from unlike hollows and other places and from random leaps. At each charge of the main search another learned potential relaxed 76 starts. In 272 more in all, the interstitial had changed places with a near atom. DFT relaxed 29 structures: the lowest of those, and at other charges its own lowest and some with a bond opened. The perfect crystal was searched likewise, with 31 in DFT.", "known_errors": "This kind of calculation missed its small check against measurements. In Si, r²SCAN binds neutral O 44% and neutral B 90% more strongly than measured, and neutral Au 53% more weakly, though measurements average over sites. A weaker check of sites, mostly against images of nitride alloys, passed with 9 of 10: in eight cases in GaN, AlN and diamond (four from one experiment) r²SCAN puts the solute on the observed side of the core, as its size alone would, and in GaN it picks the dislocation that gathers more Al, but not the one that gathers more Mg. Binding energies in other hosts, and the charge levels, are unchecked. In 15 repeats, a cell with 1.8 times the atoms changed r²SCAN's binding by 0.025 eV (3%) on average, and by up to 0.08 eV (20%) for a charged dopant in GaAs. In 5, a longer line changed it by 0.016 eV (1%) on average. In 29 random cases, two searches from different seeds, one twice as wide and neither with exchanges of atoms, gave main values within 0.05 eV in 25. For a vacancy and an interstitial in SiC they differed by 0.6 and 0.7 eV (19 and 66%). In 6 cases the energy at some charge differed by over 0.1 eV, so the other charges and the levels are less sure. On 67 bindings in 14 semiconductors, r²SCAN in VASP differed by 0.024 eV (2%) on average, and at most by 0.18 eV (43%), for Cu in InP. That leaves out five in which VASP ended in another spin state, and those in which it gave no value. In 58 tests of r²SCAN, PBEsol and RPBE on small cells, these settings gave forces within 0.5% of those at 600 eV with the default cores.", "charge": {"at_the_core": 0, "in_the_perfect_crystal": 0}, "binding_energy_eV": {"r²SCAN": 6.24, "HSE06": 6.23, "dielectric-dependent r²SCAN hybrid": 6.44}, "agreement": "All find attraction. They span 0.21 eV, or 3% of their mean size.", "by_charge": {"+3": {"r²SCAN at the core": "not calculated", "r²SCAN in the perfect crystal": "4 Al at 1.89–1.97 Å, 1.0 μB, and metastable, as freeing carriers to a band gains 0.15 eV"}, "+2": {"r²SCAN at the core": "3 Al at 1.74–1.79 Å, 0.0 μB", "r²SCAN in the perfect crystal": "4 Al at 1.91–1.97 Å, 2.0 μB", "binding_eV": {"r²SCAN": 6.62, "HSE06": 6.78}}, "+1": {"r²SCAN at the core": "3 Al at 1.74–1.83 Å, 1.0 μB", "r²SCAN in the perfect crystal": "4 Al at 1.87–2.00 Å, 1.0 μB", "binding_eV": {"r²SCAN": 6.71}}, "0": {"r²SCAN at the core": "3 Al at 1.74–1.82 Å, 0.0 μB", "r²SCAN in the perfect crystal": "1 N + 2 Al at 1.47–1.82 Å, 0.0 μB", "binding_eV": {"r²SCAN": 6.24, "HSE06": 6.23}}, "−1": {"r²SCAN at the core": "3 Al at 1.73–1.76 Å, 1.0 μB", "r²SCAN in the perfect crystal": "3 Al + 1 N at 1.74–2.03 Å, 1.0 μB", "binding_eV": {"r²SCAN": 6.36}}, "−2": {"r²SCAN at the core": "3 Al at 1.73–1.76 Å, 0.0 μB", "r²SCAN in the perfect crystal": "3 Al at 1.79 Å, 0.0 μB", "binding_eV": {"r²SCAN": 6.19, "HSE06": 6.19}}}, "charge_levels": {"about": "Transitions between the charges that count, in eV above the perfect crystal's valence edge, so with no shallow, hydrogen-like ones. HSE06 has only the charges that r²SCAN makes stable, or nearly so, in or near its gap, at the core or in the crystal. The core's are given only within the window in which the clean core stays neutral, as judged by the clean array's bands and by opening or forming a bond to trap two carriers, with like trials of one. Here it's narrowed by a deeper trap, which separate runs found by relaxing a guest's charged form without the guest.", "r²SCAN": {"crystal's_gap": 4.91, "in_the_perfect_crystal": {"+2/0": 1.23, "0/−2": 2.7}, "window": [1.14, 3.24], "at_the_core": {"+2/0": 1.43, "0/−2": 2.72}, "binding_eV_with_the_Fermi_level_at_the_window's_ends": [6.62, 6.19]}, "HSE06": {"crystal's_gap": 5.59, "in_the_perfect_crystal": {"+3/+2": 0.32, "+2/0": 1.78, "0/−2": 3.32}, "window": [1.78, 3.77], "at_the_core": {"+2/0": 2.05, "0/−2": 3.34}, "binding_eV_with_the_Fermi_level_at_the_window's_ends": [6.77, 6.19]}}, "by_place": {"about": "r²SCAN's binding at each unlike place that it relaxed, with the charge 0 there and in the perfect crystal.", "columns": ["x from the core's middle (Å)", "y", "the clean site's volume (% over the crystal's)", "nearest atoms", "binding (eV)"], "rows": [[0.5, 0.8, 0.6, "3 Al at 1.74–1.82 Å", 6.24], [0.5, 0.7, 0.6, "3 Al at 1.72–1.78 Å", 6.16], [0.1, -1.6, 2.4, "3 Al at 1.77–1.83 Å", 5.83], [0.0, 0.2, 11.4, "3 Al at 1.72–1.77 Å", 5.2], [1.9, 2.0, 4.3, "3 Al at 1.76–1.89 Å", 4.66], [0.5, -0.5, 11.1, "3 Al at 1.70–1.81 Å", 4.22], [-0.2, -1.2, 9.8, "1 N at 1.52 Å", 3.65]]}, "structures_in_r²SCAN": {"about": "Of the main states. Atoms are given in Å from the guest, with z along the line, and at the core y normal to {1-100}. The crystal's nearest neighbours are 1.89 Å apart. An interstitial's clean site is the six nearest atoms of the clean cell. A Löwdin charge depends on its basis, and suits only a comparison of the two places.", "clean_core": {"period_ang": 9.96, "in_9.96_ang_of_line": {"rings_of_3_4_5_or_7_atoms": {"4": 4}, "atoms_without_their_four_usual_neighbours": {"Al bonded to 3 N": 4, "N bonded to 3 Al": 4}}, "shortest_and_longest_bonds_ang": {"Al–N": [1.75, 2.12]}, "least_and_greatest_bond_angle_deg": [82, 162]}, "at_the_core": {"ang_from_the_core's_middle": 0.9, "clean_site's_Voronoi_volume_percent_over_the_crystal's": 0.6, "electron's_potential_energy_at_the_clean_site_over_the_far_atoms'_eV": 0.13, "nearest_atoms": "3 Al at 1.74–1.82 Å", "host_atoms_that_moved_over_0.3_bonds": 1, "Lowdin_charge_e": -0.83, "moment_added_to_the_cell_muB": 0.0, "atoms": ["O 0.00 0.00 0.00", "Al 0.02 -1.73 -0.16", "Al 1.17 0.95 0.88", "Al -0.40 0.23 -1.76", "N -2.09 1.01 -1.13", "N -0.36 -2.14 1.52", "N 1.29 1.14 -2.05", "N -0.68 -1.84 -1.90", "N 2.76 0.13 -0.04", "N 1.06 2.79 0.59", "N 0.86 0.96 2.78", "N 1.47 -2.67 -0.68", "Al 1.15 2.82 -1.29", "Al -2.19 1.13 2.24", "Al 2.74 0.09 -1.91", "Al 2.88 -1.70 0.12"]}, "in_the_perfect_crystal": {"nearest_atoms": "1 N + 2 Al at 1.47–1.82 Å", "host_atoms_that_moved_over_0.3_bonds": 0, "Lowdin_charge_e": -0.52, "moment_added_to_the_cell_muB": 0.0, "relaxation_volume_from_the_cell's_pressure_ang3": 9.0, "atoms": ["O 0.00 0.00 0.00", "N 0.67 0.39 1.25", "Al 0.47 0.27 -1.65", "Al -1.07 -0.62 1.34", "N -1.13 -0.66 -1.97", "Al 0.56 2.22 1.41", "Al 2.20 -0.63 1.41", "N -2.61 0.29 0.72", "N -1.05 -2.41 0.72", "Al -2.58 0.28 -1.20", "Al -1.05 -2.38 -1.20", "N 0.54 2.12 -1.85", "N 2.11 -0.60 -1.85", "N -1.01 2.99 0.72", "N 2.08 -2.37 0.72", "Al -1.01 2.98 -1.19", "Al 2.07 -2.37 -1.19"]}}, "run_times": ["r²SCAN relaxation of the host alone in the dipole's cell, with a search for lower electronic states, in our DFT code (672 atoms): 553 s on 16 vCPUs (AMD EPYC).", "a search of a defect's sites and shapes, with the learned potential PET-MAD, 2 runs (672 atoms): 332 to 689 s each on 16 vCPUs (AMD EPYC, Intel Xeon).", "r²SCAN relaxation of the defect in the dipole's cell, with a search for lower electronic states, in our DFT code, 29 runs (673 atoms): 23 to 150 s each on one H100.", "relaxations with a learned potential, and not DFT, 20 runs (673 atoms): 8 to 46 s each on one shared H100.", "r²SCAN relaxation of the host after the guest has left, in the dipole's cell, with a search for lower electronic states, in our DFT code, 11 runs (672 atoms): 24 to 39 s each on one H100.", "HSE06 single point of the defect in the dipole's cell, with a search for lower electronic states, in our DFT code, 4 runs (673 atoms): 41 to 48 s each on one H100.", "HSE06 single point of the host alone in the dipole's cell, with a search for lower electronic states, in our DFT code (672 atoms): 37 s on one H200.", "r²SCAN relaxation of carriers that the clean core traps, in the dipole's cell, with a search for lower electronic states, in our DFT code, 11 runs (672 atoms): 645 to 8,561 s each on 16 vCPUs (AMD EPYC, Intel Xeon).", "r²SCAN relaxation of the host after the guest has left, in the dipole's cell, with a search for lower electronic states, in our DFT code, 3 runs (672 atoms): 529 to 1,340 s each on 16 vCPUs (AMD EPYC, Intel Xeon).", "HSE06 single point of carriers that the clean core traps, in the dipole's cell, with a search for lower electronic states, in our DFT code, 4 runs (672 atoms): 1,423 to 1,816 s each on 32 vCPUs (AMD EPYC 9755, Intel Xeon).", "dielectric-dependent r²SCAN hybrid single point of the defect in the dipole's cell, with a search for lower electronic states, in our DFT code (673 atoms): 55 s on one H100.", "dielectric-dependent r²SCAN hybrid single point of the host alone in the dipole's cell, with a search for lower electronic states, in our DFT code (672 atoms): 53 s on one H200.", "r²SCAN relaxation of the host alone in the perfect supercell, with a search for lower electronic states, in our DFT code (672 atoms): 371 s on 16 vCPUs (AMD EPYC).", "r²SCAN relaxation of the defect in the perfect supercell, with a search for lower electronic states, in our DFT code, 31 runs (673 atoms): 23 to 155 s each on one H100.", "HSE06 single point of the defect in the perfect supercell, with a search for lower electronic states, in our DFT code, 4 runs (673 atoms): 41 to 65 s each on one H100.", "HSE06 single point of the host alone in the perfect supercell, with a search for lower electronic states, in our DFT code (672 atoms): 45 s on one H200.", "dielectric-dependent r²SCAN hybrid single point of the defect in the perfect supercell, with a search for lower electronic states, in our DFT code (673 atoms): 54 s on one H100.", "dielectric-dependent r²SCAN hybrid single point of the host alone in the perfect supercell, with a search for lower electronic states, in our DFT code (672 atoms): 54 s on one H200."]}